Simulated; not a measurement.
{"formula": "Ca2Mg2GeSi", "space_group": "P4mm", "property": "Raman spectrum", "method": {"name": "harmonic modes at Γ, from force constants, Born charges and Raman tensors by perturbation theory in r²SCAN, with Placzek's formula for a powder's areas at 532 nm and 300 K, off resonance", "program": "Our DFT code, with our own scripts for the modes, their symmetries and their areas", "known_error": "In our tests on 40 insulators, half of 110 measured Raman lines were met within 1.4%, and nine in ten within 7%."}, "notes": ["Strongest means of largest area. Widths aren't calculated, and a narrow line may stand taller.", "Only a few kinds of bond are examined in naming a mode's motion, so it may also stretch others.", "Stability away from Γ wasn't calculated."], "caution": "Some of these results are doubtful; see the notes after them.", "structure": {"cell": {"a": 4.391, "c": 7.295}, "sites": [["Ca", "1a", 0, 0, 0], ["Ca", "1b", 0.5, 0.5, 0.3086], ["Mg", "2c", 0.5, 0, 0.6554], ["Ge", "1a", 0, 0, 0.4214], ["Si", "1b", 0.5, 0.5, 0.8853]], "relaxed_in": "r²SCAN", "starting_structure": "a calculated one from the Open Quantum Materials Database"}, "values": {"lines_allowed_by_symmetry": 10, "strongest_line_cm-1": null, "strongest_line_percent_of_area": null, "strongest_line_efficiency_1e-9_per_cm_per_sr": null, "total_efficiency_1e-9_per_cm_per_sr": null, "lines": [{"frequency_cm-1": 125, "symmetry": "E", "area_percent_of_strongest": null, "kinetic_energy_and_motion": "Ca 50%, Ge 46%"}, {"frequency_cm-1": 144, "symmetry": "E", "area_percent_of_strongest": null, "kinetic_energy_and_motion": "Ca 84%"}, {"frequency_cm-1": 167, "symmetry": "A1", "area_percent_of_strongest": null, "kinetic_energy_and_motion": "Ge 58%, Ca 41%"}, {"frequency_cm-1": 168, "symmetry": "E", "area_percent_of_strongest": null, "kinetic_energy_and_motion": "Si 32%, Ca 29%, Mg 25%"}, {"frequency_cm-1": 186, "symmetry": "A1", "area_percent_of_strongest": null, "kinetic_energy_and_motion": "Ca 100%"}, {"frequency_cm-1": 227, "symmetry": "B1", "area_percent_of_strongest": null, "kinetic_energy_and_motion": "Mg 100%; stretches Mg–Ge and Mg–Si"}, {"frequency_cm-1": 233, "symmetry": "A1", "area_percent_of_strongest": null, "kinetic_energy_and_motion": "Si 63%, Ca 19%"}, {"frequency_cm-1": 240, "symmetry": "E", "area_percent_of_strongest": null, "kinetic_energy_and_motion": "Mg 57%, Si 39%; stretches Mg–Si and Mg–Ge"}, {"frequency_cm-1": 290, "symmetry": "E", "area_percent_of_strongest": null, "kinetic_energy_and_motion": "Mg 91%; stretches Mg–Si and Mg–Ge"}, {"frequency_cm-1": 312, "symmetry": "A1", "area_percent_of_strongest": null, "kinetic_energy_and_motion": "Mg 68%, Si 25%; stretches Mg–Si"}], "optical_modes_by_where_symmetry_allows_them": {"Raman": "B1", "Raman and infrared": "4A1 + 5E"}, "mean_electronic_permittivity": 15.48}, "ground_state": {"method": "r²SCAN", "program": "our DFT code", "energy_above_hull_meV_per_atom": 24, "magnetic_order": "none"}, "repeats": [{"of": "the Raman spectrum", "report": ["Where the record gives no value, any figure that this repeat has for it isn't a value either.", "The force constants were calculated again, by displacements in VASP with r²SCAN, on the first calculation's structure, with no atom relaxed again. The highest mode lies at 311 cm⁻¹."], "run_times": {"this_calculation": ["Our DFT code, r²SCAN DFPT Γ-point phonons with their ground state (6 atoms, 294 k-points): 27 s on 16 vCPUs (AMD EPYC)."]}}], "notes_on_the_results": {"notes": ["In r²SCAN the crystal has almost no gap, so any laser would be in resonance.", "In r²SCAN the least direct gap is only 0.32 eV, under our limit of 0.7 eV, below which a response of third order depends strongly on the gap, and may not be converged. So the lines' areas are unsettled, and nothing that rests on them counts as a value.", "By the unsettled areas, the line of largest area, at 168 cm⁻¹ and of symmetry E, has an efficiency of 22349 × 10⁻⁹ per cm and steradian, and 36% of the area of all the transverse lines. Together, they have 61769 × 10⁻⁹ per cm and steradian.", "The line at 125 cm⁻¹ is 77% as strong as the strongest, so the calculation's error could make them change places.", "For the three strongest lines by the unsettled areas, the sites with at least 15% of the kinetic energy are: Si (32%), Ca1 (29%) and Mg (25%) in the E line at 168 cm⁻¹; Ca1 (49%) and Ge (46%) in the E line at 125 cm⁻¹; Ca1 (53%) and Ca2 (46%) in the A1 line at 186 cm⁻¹. An element's sites are numbered in the structure's order.", "With a least direct gap of only 0.32 eV in r²SCAN, the Raman strengths are rough, and in our test a gap of 1.2 eV gave ZnO the wrong strongest line. They grow fast as a gap narrows, so any error in the gap shows in them, and a laser of 2.33 eV that is near the real gap, or above it, gives other strengths, by resonance.", "Polar modes are given at their transverse frequencies, with only the Raman area that is scattered within about 15 cm⁻¹ of those. Their longitudinal and oblique waves scatter at other frequencies, up to 323 cm⁻¹, and are left out of the lines, the total and the shares.", "The remaining notes are on the crystal's structure and ground state.", "In r²SCAN, a gap as narrow as this crystal's is often half the real one, or less."]}, "run_times": {"this_property": ["Our DFT code, r²SCAN DFPT Γ-point phonons, permittivity and Born charges with their ground state (6 atoms, 294 k-points, further k-points of its own for the field's response): 98 s on 16 vCPUs (AMD EPYC).", "Our DFT code, r²SCAN DFPT Raman tensors and χ⁽²⁾ with their ground state (6 atoms, 144 k-points, 1,014-point k-mesh for the density and further k-points of its own for the field's response): 6.5 min on 16 vCPUs (AMD EPYC).", "Together these used 2.2 vCPU-hours."]}}